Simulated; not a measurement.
{"formula": "CsCeNiS3", "space_group": "Cmcm", "property": "effective masses", "method": {"name": "r²SCAN+rVV10 without spin–orbit coupling or phonons, as the bare bands' conductivity masses, averaged over each edge's carriers at 300 K", "program": "The DFT code and BoltzTraP2 26.3.1"}, "notes": ["A carrier's mass is the harmonic mean over directions.", "The distance to the next band is the least at one k-point, among the states within 0.1 eV of the edge.", "The moments are held in their order, which a real crystal may have lost at 300 K. Another order, even of nearly the same energy, can halve or double a heavy mass.", "Values are capped at 50 mₑ. A heavier mass is only rough, and the interpolation's noise can make it far too light.", "The remaining notes are on the crystal's structure and ground state.", "r²SCAN leaves the 4f electron of trivalent Ce at the Fermi level, which can make an insulator a metal. A partly filled 4f shell has several states in r²SCAN, and a calculation can end in one that is up to 0.1 eV per atom above the lowest.", "r²SCAN's large moments can open a gap in a chalcogenide or pnictide of Fe, Co or Ni that is really a metal, as FeSe is, though a real gap may also be over twice as wide.", "r²SCAN+rVV10 can choose the wrong magnetic order, or give one to a crystal that really has none."], "caution": "Some of these results are doubtful; see the notes after them.", "structure": {"cell": {"a": 4.032, "b": 14.799, "c": 10.557}, "sites": [["Cs", "4c", 0, 0.2627, 0.25], ["Ce", "4a", 0, 0, 0], ["Ni", "4c", 0, 0.5365, 0.25], ["S", "4c", 0, 0.9582, 0.25], ["S", "8f", 0, 0.3838, 0.5654]], "relaxed_in": "r²SCAN+rVV10", "starting_structure": "a calculated one from the Alexandria database"}, "values": {"electron_mass_mₑ": 11, "electron_masses_by_direction_mₑ": {"along c": 6.1, "along a": 9.3, "along b": "over 50"}, "electron_density_of_states_mass_mₑ": 8.7, "effective_density_of_conduction_states_at_300_K_per_cm3": 6.5e+20, "distance_to_the_next_conduction_band_of_its_spin_eV": 0.0, "hole_mass_mₑ": 8.0, "hole_masses_by_direction_mₑ": {"along a": 3.5, "along c": 12, "along b": "over 50"}, "hole_density_of_states_mass_mₑ": 10, "effective_density_of_valence_states_at_300_K_per_cm3": 7.9e+20, "distance_to_the_next_valence_band_of_its_spin_eV": 0.0}, "ground_state": {"method": "r²SCAN+rVV10", "program": "dft", "energy_above_hull_meV_per_atom": 18, "magnetic_order": "antiferromagnetic", "kind_of_order_is_decided_in_this_method": false}, "notes_on_the_results": {"notes": ["Electrons: 6.07 mₑ along c, 9.28 along a and 120 along b, with a harmonic mean of 10.7. Their density-of-states mass, with all bands and valleys, is 8.72 mₑ. At the edge's own wavevector, the next band of its spin lies 0.17 eV higher. Among the states within 0.1 eV of the edge, that vertical distance falls to zero.", "Holes: 3.48 mₑ along a, 12.1 along c and 190 along b, with a harmonic mean of 7.99. Their density-of-states mass, with all bands and valleys, is 9.99 mₑ. At the edge's own wavevector, the next band of its spin lies 0.05 eV lower. Among the states within 0.1 eV of the edge, that vertical distance falls to zero.", "The gap of these bands, 0.50 eV, is well under HSE06's, 1.56, but HSE06 can overstate the gaps of such compounds, so either may be the nearer.", "The real crystal may be a metal, without these band edges.", "The conduction band may be cerium's 4f, which r²SCAN misplaces.", "The magnetic cell is twice as large as the crystal's primitive cell. That folds the bands, so the next band can be the same one, brought from another wavevector.", "The remaining notes are on the crystal's structure and ground state.", "Its Ce comes out tetravalent, with no moment, which is doubtful in a compound without N, O, F or Cl: in our tests Ce was trivalent in all 30 such compounds that had a gap and a measured structure, though most of their formulas ask for that. So the real crystal, if it exists, may have moments on Ce, and then a narrower gap or none, whatever the method's usual error."], "on_the_method": {"known_error": "We have no test on magnets or on bands as narrow as its electrons' and holes', whose masses depend strongly on the functional, and whose real carriers often hop as small polarons."}}, "run_times": {"this_property": ["r²SCAN+rVV10 single point with band energies, 8 runs (24 atoms, 72 k-points, spin-polarised): from 27 s (bands at 32 k-points) to 3.4 min (bands at 160 k-points) on 16 vCPUs, summing to 15 min.", "BoltzTraP2, band interpolation and Boltzmann transport (24 atoms, 56 bands, 466 irreducible k-points): 10 s on 4 vCPUs (Intel Xeon).", "Together these used 4.1 vCPU-hours."]}}